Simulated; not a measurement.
{"formula": "C4N4Te", "space_group": "P2_12_12_1", "property": "spin–orbit splittings at the band edges", "method": {"name": "r²SCAN with spin–orbit coupling", "program": "dft", "known_error": "In our tests on 11 semiconductors with no atom heavier than tellurium, r²SCAN's split-off energies were typically 5% under the measured ones (in Carrier and Wei, arXiv:cond-mat/0403409), while its gaps are usually too narrow, and its spin splittings have had only one test against measurement (Sakano et al., arXiv:1205.3005)."}, "notes": ["The bands, and so the gap, were made self-consistent with spin–orbit coupling, with no atom moved.", "Coordinates of k are in the reciprocal axes of the conventional cell."], "caution": "The crystal's structure or ground state is in some doubt; see the notes after the results.", "values": {"r²SCAN_gap_without_the_coupling_eV": 1.68, "r²SCAN_gap_with_the_coupling_eV": 1.68, "valence_top_at": "near k = (0.42, 0, 0)", "conduction_bottom_at": "zone-boundary point k = (0.5, 0, 0)", "valence_spin_splitting_meV": 2, "conduction_spin_splitting_meV": 0}, "structure": {"cell": {"a": 5.932, "b": 7.63, "c": 12.539}, "sites": [["C", "4a", -0.0026, 0.089, 0.0847], ["C", "4a", 0.0046, 0.7053, 0.1001], ["C", "4a", 0.171, 0.8109, 0.1511], ["C", "4a", 0.1684, 1.0014, 0.1445], ["N", "4a", 0.1328, 0.1191, 0.4389], ["N", "4a", 0.1465, 0.6521, 0.4642], ["N", "4a", 0.166, 0.2608, 0.7048], ["N", "4a", 0.1719, 0.9141, 0.6931], ["Te", "4a", 0.0422, 0.5781, 0.7316]], "relaxed_in": "r²SCAN+rVV10", "starting_structure": "a measured one from the Crystallography Open Database"}, "ground_state": {"method": "r²SCAN+rVV10", "program": "dft", "energy_above_hull_meV_per_atom": 544, "magnetic_order": "none"}, "notes_on_the_results": {"notes": ["Without the coupling, neither edge is a threefold level that lies clear of the other bands, so no split-off energy is given.", "Spins at the valence edge: the band's two branches lie 2.4 meV apart. The edge lies 0.088 Å⁻¹ from the zone-boundary point k = (0.5, 0, 0), where time reversal makes them meet, and 7.6 meV higher than the band there. That is more than the splitting, so the edge has been moved by something else, and no linear coefficient describes it.", "Spins at the conduction edge: the band's two branches lie within 1 meV of each other. At the zone-boundary point k = (0.5, 0, 0) the level is fourfold, or nearly, so no one linear coefficient describes it.", "The remaining notes are on the crystal's structure and ground state.", "Its volume ends 6% smaller than in the measured structure from which it began. The calculation leaves out thermal and zero-point expansion.", "In our tests on crystals of molecules, so narrow a gap in r²SCAN+rVV10 was typically 25 to 40% narrower than HSE06's, which may itself be too narrow."]}, "run_times": {"this_property": ["r²SCAN single point, 2 runs (36 atoms): 24 s (16 k-points) and 81 s (105 k-points) on 4 vCPUs (Intel Xeon 6975P-C).", "r²SCAN single point with band energies, 3 runs (36 atoms, 16 k-points): from 25 s (bands at 4 k-points) to 60 s (bands at 59 k-points) on 4 vCPUs, summing to 1.9 min.", "r²SCAN+SOC single point with band energies (36 atoms, 16 k-points, with a search for the band edges over many further k-points): 97 s on 16 vCPUs (AMD EPYC).", "Together these used 40 vCPU-minutes."]}}